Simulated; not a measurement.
{"formula": "Rh2UO6", "space_group": "P4_2/mnm", "property": "Seebeck coefficient against doping and temperature", "of": {"carriers": "holes"}, "method": {"name": "Boltzmann equation at a constant relaxation time, on HSE06's bands with spin–orbit coupling, as our own script fitted them to its levels and r²SCAN's", "program": "The DFT code and BoltzTraP2 26.3.1", "known_error": "In our tests on 16 doped crystals with gaps under 1 eV in r²SCAN, it missed 66 measured coefficients by 20 μV/K in the median, and nine in ten by under 70. Our checks add no k-points between the lines that a note describes, so a value can occasionally be off by several times what they show, above all where many bands cross near an edge, as in a supercell."}, "notes": ["Each mass is that of one parabolic band with as many holes and the same conductivity or Seebeck coefficient.", "The values without an axis are for grains of all orientations side by side.", "While one sign of carrier conducts, the coefficient depends on how the relaxation time changes with energy, and not on its length. The second set of values has scattering in proportion to the density of states, which in doped crystals missed measurements by more, nearly always falling short, and sometimes had the wrong sign.", "Doping only moves the Fermi level in the static crystal's bands, which is crude at 10²¹ per cm³. Phonon drag and polarons are left out, and whether the crystal can be so doped or so heated isn't calculated.", "The remaining notes are on the crystal's structure and ground state.", "Where empty 5f levels set the gap, that in r²SCAN can be far narrower than a hybrid functional's, and we haven't tested it against measurement.", "With spin–orbit coupling a gap in r²SCAN is usually too narrow, so it needn't be nearer the real one than the gap without."], "caution": "Some of these results are doubtful; see the notes after them.", "values": {"net_doping_per_cm3": [1e+18, 1e+19, 1e+20, 1e+21], "seebeck_coefficient_microvolt_per_K": {"300 K": [695, 497, 302, 130], "600 K": [777, 579, 381, 188], "900 K": [812, 614, 416, 219]}, "seebeck_coefficient_with_scattering_by_density_of_states_microvolt_per_K": {"300 K": [633, 435, 240, 81], "600 K": [730, 531, 335, 151], "900 K": [783, 584, 387, 196]}, "seebeck_coefficient_by_axis_microvolt_per_K": {"a": {"300 K": [692, 494, 299, 131], "600 K": [785, 586, 389, 199], "900 K": [823, 625, 427, 230]}, "c": {"300 K": [699, 501, 306, 128], "600 K": [766, 568, 370, 172], "900 K": [794, 596, 397, 198]}}, "conductivity_over_relaxation_time_1e18_per_ohm_m_s": {"300 K": [0.014, 0.14, 1.4, 12], "600 K": [0.011, 0.11, 1.1, 10], "900 K": [0.0091, 0.091, 0.9, 8.4]}, "conductivity_over_relaxation_time_by_axis_1e18_per_ohm_m_s": {"a": {"300 K": [0.013, 0.13, 1.2, 11], "600 K": [0.01, 0.099, 0.99, 9.2], "900 K": [0.0085, 0.085, 0.84, 8.1]}, "c": {"300 K": [0.018, 0.18, 1.7, 16], "600 K": [0.013, 0.13, 1.3, 12], "900 K": [0.01, 0.1, 1.0, 9.2]}}, "undoped_seebeck_coefficient_microvolt_per_K": {"900 K": 863}, "undoped_seebeck_coefficient_with_scattering_by_density_of_states_microvolt_per_K": {"900 K": 1027}, "undoped_seebeck_coefficient_by_axis_microvolt_per_K": {"a": {"900 K": 720}, "c": {"900 K": 1159}}, "undoped_conductivity_over_relaxation_time_1e18_per_ohm_m_s": {"900 K": 0.00011}, "undoped_conductivity_over_relaxation_time_by_axis_1e18_per_ohm_m_s": {"a": {"900 K": 0.00012}, "c": {"900 K": 0.00011}}, "undoped_carriers_of_each_sign_per_cm3": {"900 K": 1.1e+16}, "fermi_level_below_the_valence_band_top_eV": {"300 K": [-0.15, -0.09, -0.02, 0.06], "600 K": [-0.35, -0.23, -0.11, 0.02], "900 K": [-0.58, -0.4, -0.22, -0.03]}, "conductivity_mass_in_electron_masses": {"300 K": [2.0, 2.0, 2.0, 2.3], "600 K": [2.5, 2.5, 2.6, 2.8], "900 K": [3.1, 3.1, 3.1, 3.3]}, "seebeck_mass_in_electron_masses": {"300 K": [4.8, 4.8, 4.8, 5.0], "600 K": [4.5, 4.5, 4.5, 4.3], "900 K": [3.9, 3.9, 3.9, 3.8]}, "highest_power_factor_over_relaxation_time_1e10_W_per_m_K2_s": {"300 K": 21, "600 K": 36, "900 K": 40}, "doping_at_that_power_factor_per_cm3": {"300 K": 8e+20, "600 K": 1e+21, "900 K": 1e+21}, "seebeck_coefficient_at_that_power_factor_microvolt_per_K": {"300 K": 148, "600 K": 188, "900 K": 219}, "gap_of_these_bands_eV": 1.96}, "structure": {"cell": {"a": 4.765, "c": 9.367}, "sites": [["Rh", "4e", 0, 0, 0.3304], ["U", "2a", 0, 0, 0], ["O", "4f", 0.3131, 0.3131, 0], ["O", "8j", 0.2985, 0.2985, 0.3322]], "relaxed_in": "r²SCAN", "starting_structure": "a calculated one from the Materials Project"}, "ground_state": {"method": "r²SCAN", "program": "dft", "energy_above_hull_meV_per_atom": 0, "magnetic_order": "none"}, "notes_on_the_results": {"notes": ["Those differ slightly, which adds to the error of any difference between the runs, and can by itself fail a check.", "The bands are r²SCAN's, corrected by a fit to HSE06's own levels at 36 k-points. Near the edges the fit misses a point that is left out of it by about 5 meV, on average.", "The bands have a gap of 1.96 eV, against a gap of 0.51 eV in r²SCAN with spin–orbit coupling. HSE06 places f bands only roughly, so these results would be unreliable if the narrow f bands of U lay near a band edge, which this calculation doesn't tell.", "Within 0.3 eV of their top, the valence bands have maxima at a point near k = (0.42, 0, 0) (4 valleys). Here k is in the reciprocal axes of the conventional cell. Valleys with a barrier of under 15 meV between them count as one. Where two bands cross, the interpolation can make the crossing look like a valley.", "The sums count the calculated bands' states within 1.2 eV of the band edges, with BoltzTraP2's limit on the Fermi function's argument (fd._FD_XMAX) set to 60. For the second set, our script finds the mean squared velocity at each energy in bins of 0.005 meV, on up to eight randomly shifted k-meshes.", "BoltzTraP2 interpolated the bands from 351 k-points that symmetry leaves distinct, and misses further points near the edges by about 1 meV. The crystal's lattice planes lie up to 9.4 Å apart, so each k-point near a band edge was put on a line of 12 across the zone, at right angles to those planes. As a check, the sums were repeated with lines of half as many, and with a Fourier series that is smoother from one line to the next, each time with other random shifts. That changes the given tables of Seebeck coefficients and conductivities by 2% or less, with a coefficient's size taken as at least 86 μV/K and at most 500.", "The undoped values hang on the gap, and the coefficient above all on the assumption that electrons and holes have the same relaxation time. At 900 K they hold only for a perfect crystal, since a real one's defects can outnumber so few carriers. At 300 and 600 K so few carriers cross the gap that they aren't given.", "The highest power factor is sought among the dopings of 10¹⁷ to 10²¹ per cm³ that give the coefficient the carriers' own sign, and leave the Fermi level within 0.5 eV of the gap. At 600 and 900 K it is still rising at one of those limits."]}, "run_times": {"this_property": ["r²SCAN+SOC single point with band energies, 6 runs (18 atoms, 100 k-points): from 15 s (bands at 23 k-points) to 52 s (bands at 57 k-points) on 16 vCPUs (AMD EPYC), summing to 2.5 min.", "Gaussian-process model of a hybrid's correction to the bands, 3 runs: 1 to 2 s each on 4 vCPUs (Intel Xeon), summing to 5 s.", "HSE06+SOC single point with band energies, 3 runs (18 atoms, 18 k-points, light settings): from 9.2 min to 11 min (both of those: bands at 9 k-points) on 16 vCPUs, summing to 29 min.", "r²SCAN+SOC single point with band energies, 3 runs (18 atoms, 100 k-points): from 1.8 min to 6.4 min (both of those: bands at 75 k-points) on 16 vCPUs (Intel Xeon), summing to 14 min.", "BoltzTraP2, band interpolation and Boltzmann transport, 3 runs (18 atoms, 17 bands): from 22 s (214 irreducible k-points) to 23 s (351 irreducible k-points) on 4 vCPUs (AMD EPYC), summing to 68 s.", "BoltzTraP2, band interpolation and search for valleys (18 atoms, 17 bands, 133 irreducible k-points): 4 s on 4 vCPUs (AMD EPYC).", "Together these used 12 vCPU-hours."]}}